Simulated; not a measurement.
{"property": "binding of a point defect to a dislocation", "host": "InP", "host_structure": "zinc-blende", "dislocation": "90° Shockley partial", "burgers_vector": "1/6⟨112⟩, 2.41 Å long", "line": "⟨110⟩", "glide_plane": "{111}", "core": "In core", "form": "glide set, with the double-period reconstruction", "defect": "interstitial Cu", "series": ["Interstitials at the 90° Shockley partial (In core; double period) in InP, by defect", "Interstitial Cu at the dislocations of InP, by dislocation"], "definition": "The defect's energy in the perfect crystal less that at its best place found at the core, each over the same cell without it, so that a positive value means attraction. The defect is defined by the atoms added and removed, and may take any shape. The main value has the Fermi level 64% of the way up each method's own gap, which is about as near to the middle as the clean cores stay neutral in HSE06, and on each side the charge that HSE06 makes stable there, among those found. The cores' own bands keep their filling.", "cell": "A periodic cell of 576 atoms, 16.7 Å long along the line, has two straight dislocations of opposite sign, joined by a ribbon of intrinsic stacking fault. Each lies 20 Å from the nearest other, and the cell was strained to cancel its mean stress, except along the line. The two cores are chemically unlike, and can carry opposite charges, which shifts each one's electrostatic potential. One dislocation takes the defect.", "method": "Plane-wave PAW DFT in our DFT code, at 0 K, with no vibrations or spin–orbit coupling. Every run has a cutoff of 330 eV (the middle of its fade, and below the program's default for many elements) and Gaussian smearing of 0.01 eV. r²SCAN relaxed the structures, at its own lattice. The values in HSE06 and a dielectric-dependent r²SCAN hybrid (10.3% exact exchange, which is 1/ε∞ in r²SCAN) are single points on those. Each supercell's energy follows our DFT code's search for lower electronic states, magnetic ones included. The reference is a perfect supercell of 576 atoms with the same length along the line. Forces are under 0.02 eV/Å, at the k-point (¼, ¼, ¼). Charged cells have Kumagai and Oba's correction, with r²SCAN's static permittivity (a mean of 12.7), and the two cells are aligned by the potential at the atoms farthest from the cores. A charge counts only where our own test finds its carriers bound to the defect, and not spread through the cell or along a core. A carrier that only a hybrid's own relaxation would trap is missed.", "search": "At the core the learned potential PET-MAD made 96 relaxations, from unlike hollows and other places and from random leaps. At each charge of the main search another learned potential relaxed 76 starts. In 96 more in all, the interstitial had changed places with a near atom. DFT relaxed 15 structures: the lowest of those, and at other charges its own lowest and some with a bond opened. The perfect crystal was searched likewise, with 7 in DFT.", "known_errors": "This kind of calculation missed its small check against measurements. In Si, r²SCAN binds neutral O 44% and neutral B 90% more strongly than measured, and neutral Au 53% more weakly, though measurements average over sites. A weaker check of sites, mostly against images of nitride alloys, passed with 9 of 10: in eight cases in GaN, AlN and diamond (four from one experiment) r²SCAN puts the solute on the observed side of the core, as its size alone would, and in GaN it picks the dislocation that gathers more Al, but not the one that gathers more Mg. Binding energies in other hosts, and the charge levels, are unchecked. In 15 repeats, a cell with 1.8 times the atoms changed r²SCAN's binding by 0.025 eV (3%) on average, and by up to 0.08 eV (20%) for a charged dopant in GaAs. In 5, a longer line changed it by 0.016 eV (1%) on average. In 29 random cases, two searches from different seeds, one twice as wide and neither with exchanges of atoms, gave main values within 0.05 eV in 25. For a vacancy and an interstitial in SiC they differed by 0.6 and 0.7 eV (19 and 66%). In 6 cases the energy at some charge differed by over 0.1 eV, so the other charges and the levels are less sure. On 67 bindings in 14 semiconductors, r²SCAN in VASP differed by 0.024 eV (2%) on average, and at most by 0.18 eV (43%), for Cu in InP. That leaves out five in which VASP ended in another spin state, and those in which it gave no value. In 58 tests of r²SCAN, PBEsol and RPBE on small cells, these settings gave forces within 0.5% of those at 600 eV with the default cores.", "doubts": ["A charged defect's binding here includes the electrostatic potential of a charged line, which depends on the distance to the other core, and in a real crystal on its screening."], "charge": {"at_the_core": 1, "in_the_perfect_crystal": 1}, "binding_energy_eV": {"r²SCAN": 0.84, "HSE06": 0.8, "dielectric-dependent r²SCAN hybrid": 0.84}, "agreement": "All find attraction. They span 0.04 eV, or 5% of their mean size.", "by_charge": {"+3": {"r²SCAN at the core": "2 P + 1 In at 2.16–2.66 Å, 0.0 μB, but not stable while the clean core is neutral, so the core itself may hold these carriers", "r²SCAN in the perfect crystal": "leaves holes in a band"}, "+2": {"r²SCAN at the core": "2 P + 3 In at 2.28–2.65 Å, 1.0 μB, but not stable while the clean core is neutral, so the core itself may hold these carriers", "r²SCAN in the perfect crystal": "not calculated"}, "+1": {"r²SCAN at the core": "2 P + 3 In at 2.28–2.66 Å, 0.0 μB", "r²SCAN in the perfect crystal": "3 P + 3 In at 2.38–2.76 Å, 0.0 μB", "binding_eV": {"r²SCAN": 0.84, "HSE06": 0.8}}, "0": {"r²SCAN at the core": "leaves electrons in a band", "r²SCAN in the perfect crystal": "leaves electrons in a band"}, "−1": {"r²SCAN at the core": "leaves electrons in a band", "r²SCAN in the perfect crystal": "leaves electrons in a band"}}, "charge_levels": {"about": "Transitions between the charges that count, in eV above the perfect crystal's valence edge, so with no shallow, hydrogen-like ones. HSE06 has only the charges that r²SCAN makes stable, or nearly so, in or near its gap, at the core or in the crystal. The core's are given only within the window in which the clean core stays neutral, as judged by the clean array's bands and by opening a bond to trap two carriers.", "r²SCAN": {"crystal's_gap": 1.03, "in_the_perfect_crystal": "none found", "window": [0.54, 1.03], "at_the_core": "none found", "binding_eV_with_the_Fermi_level_at_the_window's_ends": [0.84, 0.84]}, "HSE06": {"crystal's_gap": 1.36, "in_the_perfect_crystal": "none found", "window": [0.82, 1.35], "at_the_core": "none found", "binding_eV_with_the_Fermi_level_at_the_window's_ends": [0.8, 0.8]}}, "by_place": {"about": "r²SCAN's binding at each unlike place that it relaxed, with the charge +1 there and in the perfect crystal.", "columns": ["x from the core's middle (Å)", "y", "the clean site's volume (% over the crystal's)", "nearest atoms", "binding (eV)"], "rows": [[-0.9, 1.5, 2.1, "2 P + 3 In at 2.28–2.66 Å", 0.84], [0.3, 1.5, 2.3, "2 P + 3 In at 2.27–2.66 Å", 0.83], [-0.8, 1.5, 2.1, "2 P + 2 In at 2.21–2.62 Å", 0.28], [2.3, -3.3, 3.5, "3 P + 2 In at 2.33–2.71 Å", 0.25]]}, "structures_in_r²SCAN": {"about": "Of the main states. Atoms are given in Å from the guest, with z along the line, and at the core y normal to {111}. The crystal's nearest neighbours are 2.56 Å apart. An interstitial's clean site is the six nearest atoms of the clean cell. A Löwdin charge depends on its basis, and suits only a comparison of the two places.", "clean_core": {"period_ang": 8.35, "in_8.35_ang_of_line": {"rings_of_3_4_5_or_7_atoms": {"5": 4, "7": 8}, "atoms_without_their_four_usual_neighbours": {"In bonded to 1 In and 3 P": 4}}, "shortest_and_longest_bonds_ang": {"In–P": [2.5, 2.69], "In–In": [2.79, 2.79]}, "least_and_greatest_bond_angle_deg": [94, 139]}, "at_the_core": {"ang_from_the_core's_middle": 1.8, "side": "the extra half-plane's (compressed)", "clean_site's_Voronoi_volume_percent_over_the_crystal's": 2.1, "electron's_potential_energy_at_the_clean_site_over_the_far_atoms'_eV": 0.53, "nearest_atoms": "2 P + 3 In at 2.28–2.66 Å", "host_atoms_that_moved_over_0.3_bonds": 0, "Lowdin_charge_e": 0.77, "moment_added_to_the_cell_muB": 0.0, "charge_correction_eV": 0.05, "atoms": ["Cu 0.00 0.00 0.00", "P 1.54 -1.58 0.57", "P 0.52 1.85 -1.24", "In 0.16 -0.53 2.54", "In 1.38 -0.62 -2.13", "In -2.43 -0.45 0.97", "In -0.63 2.88 0.87", "P 0.59 1.97 2.92", "P -3.01 2.05 0.87", "P -0.30 -1.61 -3.72", "P -3.62 -1.50 -1.08", "In 3.93 -0.70 0.88", "In 0.78 -4.04 0.80", "In 2.92 2.77 -1.21", "In -2.67 -0.72 -3.29", "In -0.60 2.74 -3.37", "P 4.09 1.86 0.85"]}, "in_the_perfect_crystal": {"nearest_atoms": "3 P + 3 In at 2.38–2.76 Å", "host_atoms_that_moved_over_0.3_bonds": 0, "Lowdin_charge_e": 0.81, "moment_added_to_the_cell_muB": 0.0, "charge_correction_eV": 0.05, "atoms": ["Cu 0.00 0.00 0.00", "P -0.33 -2.29 -0.56", "P 2.05 1.07 -0.56", "P -1.51 1.07 1.49", "In 2.20 -1.56 -0.58", "In -1.61 -1.56 1.62", "In 0.93 2.03 1.62", "P -1.53 1.08 -2.66", "In -1.55 -1.48 -2.69", "In 0.88 1.96 -2.69", "In -2.77 1.96 -0.58", "P 2.11 1.08 3.65", "P -0.32 -2.35 3.65", "P 3.32 -2.35 1.55", "In 2.09 -1.48 3.61"]}}, "run_times": ["r²SCAN relaxation of the host alone in the dipole's cell, with a search for lower electronic states, in our DFT code (576 atoms): 53 s on one H100.", "a search of a defect's sites and shapes, with the learned potential PET-MAD, 2 runs (576 atoms): 321 to 616 s each on 16 vCPUs (Intel Xeon).", "r²SCAN relaxation of the defect in the dipole's cell, with a search for lower electronic states, in our DFT code, 15 runs (577 atoms): 70 to 196 s each on one H100.", "relaxations with a learned potential, and not DFT, 12 runs (577 atoms): 5 to 23 s each on one shared H100.", "r²SCAN relaxation of the host after the guest has left, in the dipole's cell, with a search for lower electronic states, in our DFT code, 2 runs (576 atoms): 62 to 87 s each on one H100.", "HSE06 single point of the defect in the dipole's cell, with a search for lower electronic states, in our DFT code, 3 runs (577 atoms): 144 to 153 s each on one H100.", "HSE06 single point of the host alone in the dipole's cell, with a search for lower electronic states, in our DFT code (576 atoms): 114 s on one H100.", "r²SCAN relaxation of carriers that the clean core traps, in the dipole's cell, with a search for lower electronic states, in our DFT code (576 atoms): 54 s on one H100.", "HSE06 single point of carriers that the clean core traps, in the dipole's cell, with a search for lower electronic states, in our DFT code (576 atoms): 113 s on one H200.", "r²SCAN relaxation of carriers that the clean core traps, in the dipole's cell, with a search for lower electronic states, in our DFT code (576 atoms): 85 s on one H200.", "dielectric-dependent r²SCAN hybrid single point of the defect in the dipole's cell, with a search for lower electronic states, in our DFT code (577 atoms): 177 s on one H100.", "dielectric-dependent r²SCAN hybrid single point of the host alone in the dipole's cell, with a search for lower electronic states, in our DFT code (576 atoms): 139 s on one H200.", "r²SCAN relaxation of the host alone in the perfect supercell, with a search for lower electronic states, in our DFT code (576 atoms): 46 s on one H100.", "r²SCAN relaxation of the defect in the perfect supercell, with a search for lower electronic states, in our DFT code, 7 runs (577 atoms): 66 to 73 s each on one H100.", "HSE06 single point of the defect in the perfect supercell, with a search for lower electronic states, in our DFT code (577 atoms): 141 s on one H100.", "HSE06 single point of the host alone in the perfect supercell, with a search for lower electronic states, in our DFT code (576 atoms): 111 s on one H200.", "dielectric-dependent r²SCAN hybrid single point of the defect in the perfect supercell, with a search for lower electronic states, in our DFT code (577 atoms): 178 s on one H100.", "dielectric-dependent r²SCAN hybrid single point of the host alone in the perfect supercell, with a search for lower electronic states, in our DFT code (576 atoms): 148 s on one H200."]}